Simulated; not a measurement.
{"formula": "CaGdCuS3", "space_group": "Cmcm", "property": "magnetic ordering temperature, exchange couplings and magnons", "method": {"name": "r²SCAN fit to collinear orders' energies, with a classical Monte Carlo", "program": "The DFT code and UppASD 6.0.2", "known_error": "Our tests had too few crystals with such spins to give its error."}, "notes": ["These values belong to the calculated collinear order, which may well not be the real one, and another order would have others.", "The couplings are from the energies of collinear orders, with the relaxed crystal held. 12 runs were made, in cells of up to 24 atoms. The k-meshes have 20 to 48 points.", "The model leaves out anisotropy, which can hold a collinear order against a small gain.", "The Curie–Weiss temperature is much rougher than an ordering temperature, and can have the wrong sign where couplings compete.", "A coupling's neighbours are the number of such pairs that an atom of its first site has, on average.", "With the same couplings, quantum spins S would have mean-field and Curie–Weiss temperatures (S + 1)/S times as large as these classical ones.", "The model leaves out the spins' dipolar energy, which matters where they order at a few kelvin.", "The remaining notes are on the crystal's structure and ground state.", "The gap in r²SCAN is typically 20 to 30% too narrow, by our tests.", "r²SCAN can choose the wrong magnetic order, or give one to a crystal that really has none."], "caution": "The crystal's structure or ground state is in some doubt; see the notes after the results.", "structure": {"cell": {"a": 3.865, "b": 12.571, "c": 10.37}, "sites": [["Ca", "4c", 0, 0.2461, 0.25], ["Gd", "4a", 0, 0, 0], ["Cu", "4c", 0, 0.5231, 0.25], ["S", "4c", 0, 0.9145, 0.25], ["S", "8f", 0, 0.3591, 0.5791]], "relaxed_in": "r²SCAN", "starting_structure": "a calculated one from the Alexandria database"}, "values": {"neel_temperature_K": null, "mean_field_temperature_K": null, "curie_weiss_temperature_K": -1.8, "model_keeps_the_order": false, "magnon_bandwidth_meV": null, "mean_spins_with_what_they_induce_μB": {"Gd": 7.0}, "chief_couplings": [{"pair": "Gd–Gd", "distance_Å": 3.86, "neighbours": 2, "spins": "parallel", "J_meV": -0.02}, {"pair": "Gd–Gd", "distance_Å": 5.18, "neighbours": 2, "spins": "opposed", "J_meV": -0.11}, {"pair": "Gd–Gd", "distance_Å": 6.47, "neighbours": 4, "spins": "opposed", "J_meV": -0.04}, {"pair": "Gd–Gd", "distance_Å": 6.58, "neighbours": 4, "spins": "parallel", "J_meV": -0.01}]}, "ground_state": {"method": "r²SCAN", "program": "dft", "energy_above_hull_meV_per_atom": 8, "magnetic_order": "antiferromagnetic", "kind_of_order_is_decided_in_this_method": false}, "notes_on_the_results": {"notes": ["They are fitted to E = −Σ J e·e over pairs of unit vectors, so a positive J favours parallel spins. There are 4 couplings, out to 6.6 Å, which take in those of longer bonds. The model lacks a coupling between spins two steps apart along a row of neighbours, at 7.7 Å, which no order in a merely doubled cell can show. The fit misses the energies by 0.01 meV per spin, where those energies span 0.44 meV per spin.", "All of one atom's couplings add up to: Gd +0.29 meV. In such a sum each counts as positive where it favours this order. In the model, parallel spins lie 0.38 meV per spin above this order, with the structure held.", "Cooled in UppASD, the model ends in another collinear order, 0.05 meV per spin below this order. That gain is 26.8% of the cooled state's energy. In that state the Gd–Gd pairs at 6.58 Å that are parallel in this order have a mean cosine of −1.00.", "In a classical Monte Carlo (UppASD) the cooled state orders at 1.1 K, against 1.5 K in mean field. Since that state isn't the collinear order that was calculated, neither of its temperatures is given as a value.", "The remaining notes are on the crystal's structure and ground state.", "The magnetic order is undecided, since the lowest states are too close to rank with confidence.", "The gap depends on the order: in r²SCAN and on the same k-points, another state, with a net moment of 7.0 μB per formula unit, has a gap that is 0.23 eV narrower."]}, "run_times": {"this_property": ["r²SCAN single point, 12 runs (spin-polarised): from 24 s (12 atoms, 48 k-points) to 68 s (24 atoms, 20 k-points) on 4 vCPUs (Intel Xeon), summing to 8.6 min.", "UppASD, classical Heisenberg Monte Carlo temperature scan with the model's ground state (2 spins and 12 couplings per cell, supercells of some thousands of spins): 20 s on 16 vCPUs (Intel Xeon).", "Together these used 40 vCPU-minutes."]}}